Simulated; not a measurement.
{"formula": "C14H18ClN3O4", "space_group": "P-1", "property": "electric field gradients and quadrupole couplings", "method": {"name": "r²SCAN+rVV10", "program": "dft", "known_error": "In our tests on 74 crystals, 83 quadrupole couplings of various elements lay typically 10% from the measured ones, and within 25% four times in five, though small ones can be far off."}, "notes": ["The gradients are for atoms at rest. Vzz is the tensor's principal value of largest size. A coupling is the size of eQVzz/h, for the isotope's tabulated quadrupole moment Q (Stone, IAEA, INDC(NDS)-0833, 2021). A site's number counts its element's sites in the structure's order.", "Our tests had no ²H, and no ¹⁴N in a molecule. Where water or a CH₃, NH₃ or NH₄ group turns, a measured coupling is an average, and can be far smaller.", "The remaining notes are on the crystal's structure and ground state.", "In a crystal of molecules, the gap in r²SCAN+rVV10 was typically 35 to 45% narrower than by G₀W₀ in our tests."], "caution": "Some of these results are doubtful; see the notes after them.", "structure": {"cell": {"a": 7.398, "b": 7.997, "c": 12.381, "alpha": 98.04, "beta": 93.79, "gamma": 92}, "sites": [["C", "2i", 0.0039, 0.2911, 0.1768], ["C", "2i", 0.0237, 0.0246, 0.2459], ["C", "2i", 0.0499, 0.1236, 0.1634], ["C", "2i", 0.0477, 0.9041, 0.6591], ["C", "2i", 0.0729, 0.6375, 0.7283], ["C", "2i", 0.0987, 0.7356, 0.6436], ["C", "2i", 0.1764, 0.6768, 0.5387], ["C", "2i", 0.3215, 0.1852, 0.5099], ["C", "2i", 0.35, 0.2954, 0.4244], ["C", "2i", 0.429, 0.8574, 0.8791], ["C", "2i", 0.428, 0.2344, 0.3214], ["C", "2i", 0.4531, 0.9773, 0.8097], ["C", "2i", 0.4751, 0.0691, 0.2905], ["C", "2i", 0.4798, 0.6944, 0.8462], ["H", "2i", 0.0273, 0.369, 0.1138], ["H", "2i", 0.0604, 0.8939, 0.2365], ["H", "2i", 0.0659, 0.9775, 0.5933], ["H", "2i", 0.0696, 0.7066, 0.075], ["H", "2i", 0.1089, 0.0711, 0.0888], ["H", "2i", 0.1409, 0.4338, 0.7896], ["H", "2i", 0.1826, 0.1953, 0.5349], ["H", "2i", 0.2217, 0.5989, 0.0306], ["H", "2i", 0.2174, 0.4461, 0.5895], ["H", "2i", 0.2882, 0.6896, 0.3314], ["H", "2i", 0.3005, 0.6915, 0.2037], ["H", "2i", 0.3402, 0.0522, 0.4829], ["H", "2i", 0.3703, 0.886, 0.9569], ["H", "2i", 0.4159, 0.1067, 0.833], ["H", "2i", 0.4129, 0.2283, 0.5826], ["H", "2i", 0.4141, 0.4739, 0.2698], ["H", "2i", 0.4529, 0.9747, 0.3431], ["H", "2i", 0.4659, 0.5927, 0.8947], ["O", "2i", 0.1211, 0.4748, 0.7171], ["O", "2i", 0.1907, 0.7669, 0.4663], ["O", "2i", 0.2019, 0.7061, 0.0761], ["O", "2i", 0.3687, 0.6724, 0.2718], ["N", "2i", 0.2334, 0.5141, 0.5265], ["N", "2i", 0.3076, 0.4519, 0.4345], ["N", "2i", 0.4529, 0.3471, 0.2508], ["Cl", "2i", 0.2232, 0.3511, 0.9287]], "relaxed_in": "r²SCAN+rVV10", "starting_structure": "a measured one from the Crystallography Open Database"}, "values": {"sites": {"C1": {"Vzz_1e21_V_per_m2": 2.27, "asymmetry": 0.34}, "C2": {"Vzz_1e21_V_per_m2": 2.63, "asymmetry": 0.09}, "C3": {"Vzz_1e21_V_per_m2": 3.51, "asymmetry": 0.06}, "C4": {"Vzz_1e21_V_per_m2": 3.31, "asymmetry": 0.24}, "C5": {"Vzz_1e21_V_per_m2": -3.51, "asymmetry": 0.1}, "C6": {"Vzz_1e21_V_per_m2": -1.25, "asymmetry": 0.69}, "C7": {"Vzz_1e21_V_per_m2": 3.16, "asymmetry": 0.69}, "C8": {"Vzz_1e21_V_per_m2": 1.0, "asymmetry": 0.46}, "C9": {"Vzz_1e21_V_per_m2": 1.93, "asymmetry": 0.29}, "C10": {"Vzz_1e21_V_per_m2": 3.17, "asymmetry": 0.19}, "C11": {"Vzz_1e21_V_per_m2": -2.84, "asymmetry": 0.58}, "C12": {"Vzz_1e21_V_per_m2": 4.54, "asymmetry": 0.14}, "C13": {"Vzz_1e21_V_per_m2": 3.05, "asymmetry": 0.23}, "C14": {"Vzz_1e21_V_per_m2": -3.57, "asymmetry": 0.94}, "H1": {"Vzz_1e21_V_per_m2": 2.83, "asymmetry": 0.07, "isotope": "2H", "quadrupole_coupling_size_MHz": 0.195, "highest_NQR_line_MHz": 0.15}, "H2": {"Vzz_1e21_V_per_m2": 2.93, "asymmetry": 0.07, "isotope": "2H", "quadrupole_coupling_size_MHz": 0.203, "highest_NQR_line_MHz": 0.155}, "H3": {"Vzz_1e21_V_per_m2": 2.9, "asymmetry": 0.03, "isotope": "2H", "quadrupole_coupling_size_MHz": 0.2, "highest_NQR_line_MHz": 0.152}, "H4": {"Vzz_1e21_V_per_m2": 3.63, "asymmetry": 0.12, "isotope": "2H", "quadrupole_coupling_size_MHz": 0.251, "highest_NQR_line_MHz": 0.196}, "H5": {"Vzz_1e21_V_per_m2": 2.84, "asymmetry": 0.04, "isotope": "2H", "quadrupole_coupling_size_MHz": 0.197, "highest_NQR_line_MHz": 0.149}, "H6": {"Vzz_1e21_V_per_m2": 2.75, "asymmetry": 0.16, "isotope": "2H", "quadrupole_coupling_size_MHz": 0.19, "highest_NQR_line_MHz": 0.15}, "H7": {"Vzz_1e21_V_per_m2": 2.7, "asymmetry": 0.05, "isotope": "2H", "quadrupole_coupling_size_MHz": 0.186, "highest_NQR_line_MHz": 0.142}, "H8": {"Vzz_1e21_V_per_m2": 3.61, "asymmetry": 0.12, "isotope": "2H", "quadrupole_coupling_size_MHz": 0.249, "highest_NQR_line_MHz": 0.194}, "H9": {"Vzz_1e21_V_per_m2": 2.98, "asymmetry": 0.22, "isotope": "2H", "quadrupole_coupling_size_MHz": 0.206, "highest_NQR_line_MHz": 0.166}, "H10": {"Vzz_1e21_V_per_m2": 3.6, "asymmetry": 0.1, "isotope": "2H", "quadrupole_coupling_size_MHz": 0.249, "highest_NQR_line_MHz": 0.193}, "H11": {"Vzz_1e21_V_per_m2": 3.12, "asymmetry": 0.13, "isotope": "2H", "quadrupole_coupling_size_MHz": 0.215, "highest_NQR_line_MHz": 0.169}, "H12": {"Vzz_1e21_V_per_m2": 2.81, "asymmetry": 0.05, "isotope": "2H", "quadrupole_coupling_size_MHz": 0.195, "highest_NQR_line_MHz": 0.148}, "H13": {"Vzz_1e21_V_per_m2": 2.82, "asymmetry": 0.05, "isotope": "2H", "quadrupole_coupling_size_MHz": 0.195, "highest_NQR_line_MHz": 0.149}, "H14": {"Vzz_1e21_V_per_m2": 2.69, "asymmetry": 0.03, "isotope": "2H", "quadrupole_coupling_size_MHz": 0.186, "highest_NQR_line_MHz": 0.141}, "H15": {"Vzz_1e21_V_per_m2": 2.61, "asymmetry": 0.04, "isotope": "2H", "quadrupole_coupling_size_MHz": 0.181, "highest_NQR_line_MHz": 0.137}, "H16": {"Vzz_1e21_V_per_m2": 1.83, "asymmetry": 0.17, "isotope": "2H", "quadrupole_coupling_size_MHz": 0.126, "highest_NQR_line_MHz": 0.1}, "H17": {"Vzz_1e21_V_per_m2": 2.91, "asymmetry": 0.06, "isotope": "2H", "quadrupole_coupling_size_MHz": 0.201, "highest_NQR_line_MHz": 0.154}, "H18": {"Vzz_1e21_V_per_m2": 2.72, "asymmetry": 0.09, "isotope": "2H", "quadrupole_coupling_size_MHz": 0.188, "highest_NQR_line_MHz": 0.145}, "O1": {"Vzz_1e21_V_per_m2": 14.7, "asymmetry": 0.68, "isotope": "17O", "quadrupole_coupling_size_MHz": 9.12, "highest_NQR_line_MHz": 2.55}, "O2": {"Vzz_1e21_V_per_m2": -14.4, "asymmetry": 0.32, "isotope": "17O", "quadrupole_coupling_size_MHz": 8.94, "highest_NQR_line_MHz": 2.63}, "O3": {"Vzz_1e21_V_per_m2": -13.6, "asymmetry": 0.81, "isotope": "17O", "quadrupole_coupling_size_MHz": 8.43, "highest_NQR_line_MHz": 2.3}, "O4": {"Vzz_1e21_V_per_m2": -12.4, "asymmetry": 0.88, "isotope": "17O", "quadrupole_coupling_size_MHz": 7.65, "highest_NQR_line_MHz": 2.06}, "N1": {"Vzz_1e21_V_per_m2": -7.25, "asymmetry": 0.82, "isotope": "14N", "quadrupole_coupling_size_MHz": 3.58, "highest_NQR_line_MHz": 3.43}, "N2": {"Vzz_1e21_V_per_m2": -11.0, "asymmetry": 0.29, "isotope": "14N", "quadrupole_coupling_size_MHz": 5.44, "highest_NQR_line_MHz": 4.47}, "N3": {"Vzz_1e21_V_per_m2": 2.76, "asymmetry": 0.43, "isotope": "14N", "quadrupole_coupling_size_MHz": 1.36, "highest_NQR_line_MHz": 1.17}, "Cl": {"Vzz_1e21_V_per_m2": 1.9, "asymmetry": 0.63, "Vzz_axis": "at 21° to the line to its nearest atom, an H", "isotope": "35Cl", "quadrupole_coupling_size_MHz": 3.76, "highest_NQR_line_MHz": 2.0}}}, "ground_state": {"method": "r²SCAN+rVV10", "program": "dft", "energy_above_hull_meV_per_atom": 188, "magnetic_order": "none"}, "notes_on_the_results": {"notes": ["By Löwdin's projections, Cl's p orbital along the axis of Vzz holds 1.86 electrons, and the two across it 1.90 each on average. These counts move charge from anions to cations, so they compare only between sites with like neighbours, and to about 0.03 electron. In our tests an imbalance of under 0.2 electron followed the gradient poorly.", "Where the asymmetry is near 1, Vzz's sign and axis say little.", "The remaining notes are on the crystal's structure and ground state.", "Its volume ends 6% smaller than in the measured structure from which it began. The calculation leaves out thermal and zero-point expansion."]}, "run_times": {"this_property": ["r²SCAN+rVV10 single point with electric field gradients (80 atoms, 60 k-points): 29 s on 16 vCPUs (AMD EPYC).", "r²SCAN+rVV10 single point (80 atoms, 60 k-points): 52 s on 16 vCPUs (AMD EPYC).", "Together these used 22 vCPU-minutes."]}}